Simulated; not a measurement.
{"formula": "Tl2BeF4", "space_group": "Pnma", "property": "orbital make-up of the electronic states", "method": {"name": "r²SCAN, with Löwdin's projections of the states", "program": "our DFT code", "known_error": "In our tests on 61 crystals, our DFT code and VASP agreed within 0.05 eV on a centre and 1 point on a share nine times in ten, but another choice of orbitals often changes a share by 10 to 60% of itself, and typically moves a centre by 0.1 eV, or by 0.3 for an early metal's d and 0.7 for a metal's p."}, "notes": ["Our DFT code projects the states on free atoms' orbitals, made orthogonal by Löwdin's method, and our own script averages over energy, so counts and shares are approximate.", "A shell's centre is the mean energy of the middle 80% of its filled states, over all its element's atoms, and its marks are the means around their 10% and 90% points. Its count includes its share of the bonds, so a formally empty shell has one too.", "What a shell has below the lowest energy that is counted, as in the 2s bands of N, O and F, is left out, so its count can be short.", "Energies are from the valence-band top, and states are counted down to −12 eV, or −17 for Tl 6s. A shell may have gaps between its marks, so its centre is a mean and needn't be a level. Weight in a distant band can pull a mark far out, and the centre too.", "The shares of the highest filled and the lowest empty state are means over any states that are degenerate with them. Those within 0.3 eV can differ, since a flatter band nearby can outweigh that state.", "The rest of the states lies in shells that aren't named, such as most elements' outer s, or in no orbital, as between the atoms.", "These states are calculated without spin–orbit coupling, which would split Tl 6p.", "The remaining notes are on the crystal's structure and ground state.", "Without spin–orbit coupling, the gap in r²SCAN of a halide of Tl or Pb is typically about 10% too narrow.", "With spin–orbit coupling a gap in r²SCAN is usually too narrow, so it needn't be nearer the real one than the gap without."], "values": {"filled_shells": {"Tl 6s": {"electrons_per_atom": 1.8, "centre_eV": -1.66, "lower_mark_eV": -4.4, "upper_mark_eV": -0.1}, "Tl 6p": {"electrons_per_atom": 0.4, "centre_eV": -3.0, "lower_mark_eV": -4.4, "upper_mark_eV": -1.3}, "F 2p": {"electrons_per_atom": 5.6, "centre_eV": -2.61, "lower_mark_eV": -4.3, "upper_mark_eV": -1.3}}, "shares_within_0.3_eV_of_the_valence_band_top_percent": {"Tl 6s": 57, "F 2p": 39, "Tl 6p": 1, "the rest": 2}, "shares_within_0.3_eV_of_the_conduction_band_bottom_percent": {"Tl 6p": 83, "F 2p": 6, "Tl 6s": 2, "the rest": 10}, "shares_of_the_highest_filled_state_percent": {"Tl 6s": 66, "F 2p": 34, "the rest": 1}, "shares_of_the_lowest_empty_state_percent": {"Tl 6p": 84, "F 2p": 6, "the rest": 10}}, "structure": {"cell": {"a": 7.705, "b": 5.772, "c": 10.292}, "sites": [["Tl", "4c", 0.0154, 0.25, 0.1895], ["Tl", "4c", 0.3345, 0.25, 0.9085], ["Be", "4c", 0.2576, 0.25, 0.5794], ["F", "4c", 0.2009, 0.25, 0.4335], ["F", "4c", 0.4571, 0.25, 0.5927], ["F", "8d", 0.1789, 0.0295, 0.6429]], "relaxed_in": "r²SCAN", "starting_structure": "a measured one from the Crystallography Open Database"}, "ground_state": {"method": "r²SCAN", "program": "our DFT code", "energy_above_hull_meV_per_atom": 0, "magnetic_order": "none"}, "run_times": {"this_property": ["Our DFT code, r²SCAN single point with density of states (28 atoms, 60 k-points, 480-point k-mesh for the density of states): 49 s on 16 vCPUs (AMD EPYC)."]}}